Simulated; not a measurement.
{"formula": "Zn3P2S8", "space_group": "P-4n2", "property": "relaxed structure and ground state", "method": {"name": "PBEsol", "program": "VASP 6.6.1", "in_general": "The crystal is relaxed with density functional theory in VASP, a plane-wave PAW code, using PBEsol, a GGA functional, with spin. DFT starts from a learned potential's guess (PET-MAD or PET-OMat) where that lies near the starting structure, and from the starting structure too where the guess goes far. A few collinear magnetic orders are tried wherever a moment survives, and the relaxation keeps the starting symmetry unless such an order lowers it. All this is at 0 K, for perfectly ordered crystals, without zero-point energy, spin–orbit coupling, a Hubbard U or long-range dispersion forces. VASP gives the energies, forces and stresses, and our own optimiser moves the atoms and the cell, with the stress corrected for the finite cutoff."}, "structure": {"cell": {"a": 7.72, "c": 9.049}, "sites": [["Zn", "2a", 0, 0, 0], ["Zn", "4h", 0, 0.5, 0.0149], ["P", "4f", 0.2431, 0.2569, 0.25], ["S", "8i", 0.0168, 0.7481, 0.8596], ["S", "8i", 0.0294, 0.2335, 0.3771]], "relaxed_in": "PBEsol", "starting_structure": "a measured one from the Crystallography Open Database", "before_relaxation": {"space_group": "P-4n2", "cell": {"a": 7.823, "c": 9.053}, "sites": [["Zn", "2a", 0, 0, 0], ["Zn", "4h", 0, 0.5, 0.0191], ["P", "4f", 0.2446, 0.2554, 0.25], ["S", "8i", 0.0216, 0.747, 0.8615], ["S", "8i", 0.0325, 0.234, 0.374]]}}, "values": {"volume_Å3_per_atom": 20.74, "density_g_per_cm3": 3.17, "formation_energy_eV_per_atom": -0.48, "band_gap_eV": 2.21, "least_direct_gap_eV": 2.21, "magnetic_order": "none"}, "measured": ["Measured at an unlisted temperature: a = 7.823 Å and c = 9.053 Å (Jörgens et al., Zeitschrift für anorganische und allgemeine Chemie 628, 1765, 2002; COD 1531661). The relaxed volume is 2.7% smaller. In the measured cell, the relaxed fractional coordinates put every atom within 0.05 Å of its measured place."], "notes_on_the_results": {"notes": ["Relaxed Zn₃P₂S₈: space group P-4n2, 26 atoms in the primitive cell, 20.74 Å³ per atom, 3.17 g/cm³", "Neighbours: Zn1 has 4 S at 2.33 Å [ZnS₄ tetrahedron, angles 107 to 114°]. Zn2 has 4 S (2 at 2.29 and 2 at 2.38 Å) [ZnS₄ tetrahedron, angles 103 to 129°]. P has 4 S (2 at 2.02 and 2 at 2.10 Å). S1 has 1 P at 2.10 Å and 2 Zn at 2.33 and 2.38 Å. S2 has 1 P at 2.02 Å and 1 Zn at 2.29 Å (P–S–Zn 104°). The shortest Zn–Zn distance is 3.86 Å.", "Formation energy: −0.480 eV per atom, from hcp Zn (space group P6_3/mmc), black P (space group Cmce; measured enthalpies usually start from red P or else from white P, which lies higher) and orthorhombic S₈ (space group Fddd).", "Magnetism: no moments survive from a start with parallel spins.", "Band gap (PBEsol): 2.21 eV, direct, at Γ."]}, "run_times": {"this_calculation": ["The learned potential PET-MAD, first guess at the structure, which DFT may not use (26 atoms): 10 s on 4 vCPUs (AMD EPYC).", "VASP, PBEsol single point, 2 runs (26 atoms): 54 s (8 k-points, spin-polarised, light settings) and 69 s (36 k-points) on 32 vCPUs (AMD EPYC).", "The learned potential PET-OMat, finite-difference Hessian to precondition DFT's relaxation (26 atoms): 11 s on 4 vCPUs (AMD EPYC).", "VASP, PBEsol relaxation (26 atoms, 8 k-points, 3 steps): 76 s on 32 vCPUs (AMD EPYC).", "VASP, PBEsol single point with band energies (26 atoms, 3×3×3 k-mesh, bands at 32 k-points): 2.1 min on 32 vCPUs (AMD EPYC).", "Together these used 2.9 vCPU-hours."]}}